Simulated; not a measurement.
{"material": "amorphous HfO₂", "defect": "Ag in place of Hf", "method": "These results are calculated by density functional theory, in the hybrid HSE06 unless a key names another functional. The film is modelled by 6 periodic cells, with no surface, which were chosen from 12 for a low energy and a wide gap. First the learned potential PET-MAD-S 1.6 quenched them from the melt at about 70 K/ps, with springs to keep hot anions from pairing. r²SCAN then aged each by keeping whichever of over 100 local disturbances lowered it, and r²SCAN+rVV10 relaxed it to zero stress. Plain r²SCAN then relaxed its atoms once more. Each site is a random Hf atom of a cell. The film only relaxes about the defect, and isn't melted or annealed with it, so an impurity that was there during growth may be bonded otherwise. Our plane-wave PAW DFT code relaxed each charge at fixed volume and spin, first in r²SCAN (500 eV) from distorted starts and from the neighbouring charges' structures, and then in HSE06 (450 eV) from the best of those, at Γ. Spin–orbit coupling and zero-point motion are left out. Charged cells have Kumagai and Oba's correction, and vertical levels that of Gake et al., both in our own code, with the film's dielectric constants from perturbation theory in r²SCAN, at Γ in one to three of its cells.", "known_error": "In our tests, mostly on vacancies, H and main-group guests in oxides and nitrides, a site's thermodynamic level in HSE06 moved by 0.05 eV in VASP at the same structures (root mean square), by 0.2 in a cell four times as large, and by 0.2 with 60% more starts, which moved a mean of six sites by 0.1. Most hardly moved, and a few by 1 eV or more. Those starts moved HSE06's vertical levels by 0.4 eV, and formation energies in both HSE06 and r²SCAN by 0.2, apart from two sites in Si₃N₄. Where we compared them, HSE06's gaps of such cells lay from about 1.5 eV under measured ones (SiO₂ and AlN) to about 1 over (Nb₂O₅), so whether a level near an edge is in a real film's gap isn't settled.", "check_against_measurements": "In HSE06, eleven vertical levels in amorphous oxides were 0.9 eV from measured absorption, photoemission and detrapping energies (root mean square), which misses our bar of 0.6, though an absorption also has the attraction that these leave out. The error in a change was 1.2 eV, against 2.1 for predicting none. HSE06's thermodynamic levels in two silicate glasses failed against redox potentials in melts: under 80% of pairs were in order, and changes were worse than predicting none. A melt compensates each charge and these cells don't, and the errors follow the defect's charge, by about 1 eV for each unit.", "definitions": "A level is the Fermi level at which two relaxed charges are equal in energy, whatever barrier lies between them. A vertical level keeps the atoms of its first charge, and has no attraction between electron and hole. Each method's edges are its own highest filled and lowest empty levels of the same cell with nothing added. They can be tail states, and they and the film's own traps can lie on the miscoordinated atoms that a fast quench leaves. U is the level at which a charge gains an electron less that at which it loses one. It is given only at sites where every carrier is on or beside the defect, and the spin on the Ag changes in both steps with no bond between anions made or broken, so its mean needn't be the difference of the mean levels. A carrier counts as spread if under about half of it lies in a sphere of 15 atoms' volume. So small a cell can't hold a shallow, hydrogen-like state. A state with no unpaired electron is spin-restricted. Each method has its own state of each charge, which is the lowest that it found, except that one with a spread carrier has to be 0.7 eV lower to count, and one with a carrier trapped elsewhere 0.5 eV. Charges that weren't tried can be lower, as the film itself can trap further carriers. A bond is any contact within 0.45 Å of the covalent radii's sum that no third atom bridges at over 80°. Formation energies have the Fermi level at the method's own valence edge, and exchange atoms with fcc Ag and hcp Hf. They leave out what the glass itself gained, where undoing the defect shows a gain. If the Ag held all the change, its formal valence would be the charge plus 4. An atom's spin or share is that in its Voronoi cell.", "charges_tried": ["0", "−1", "−2", "−3"], "site": "6 of 6", "place_angstrom": [1.9, 0.21, 1.03], "bonds_of_the_Hf_that_was_there_in_r2scan": "O at 2.01, O at 2.02, O at 2.11, O at 2.11, O at 2.12, O at 2.17 Å", "the_host_cells_atoms_by_number_of_bonds_in_r2scan": {"Hf": {"5": 1, "6": 12, "7": 19, "8": 4}, "O": {"2": 3, "3": 42, "4": 25, "5": 2}}, "structure_before_relaxing_made_from_the_r2scan_host": {"lattice_angstrom": [[11.318, 0.218, -0.187], [0.216, 10.967, -0.018], [-0.187, -0.018, 10.689]], "positions_angstrom": {"Hf1": [10.1, 7.27, 6.88], "Hf2": [10.08, 7.34, -0.16], "Hf3": [4.22, 4.71, 1.27], "Hf4": [3.18, 8.56, 7.41], "Hf5": [4.3, 5.72, 5.97], "Hf6": [0.74, 1.91, 9.26], "Hf7": [3.31, 7.65, 10.53], "Hf8": [9.92, 6.94, 3.65], "Hf9": [4.31, 1.42, 3.61], "Hf10": [8.03, 4.73, 6.18], "Hf11": [7.99, 10.23, 10.1], "Hf12": [1.18, 5.61, 9.34], "Hf13": [7.8, 1.91, 4.42], "Hf14": [5.63, 3.45, 8.88], "Hf15": [8.94, 9.8, 5.06], "Hf16": [10.22, 3.78, 3.94], "Hf17": [-0.33, 9.79, 8.67], "Hf18": [8.78, 4.35, 9.51], "Hf19": [6.71, 10.39, 2.45], "Hf20": [6.57, 7.14, 8.35], "Hf21": [2.04, 3.28, 3.38], "Hf22": [1.45, 6.5, 2.17], "Hf23": [1.15, 5.49, 5.66], "Hf24": [7.9, 4.55, 2.11], "Hf25": [3.75, 8.6, 3.21], "Hf26": [6.62, 7.55, 4.53], "Hf27": [10.22, 2.08, 1.03], "Hf28": [3.78, 1.9, 6.77], "Hf29": [4.54, -0.04, 9.56], "Hf30": [0.54, 1.5, 5.99], "Hf31": [6.94, 7.34, 1.05], "Hf32": [6.18, 10.42, 6.59], "Hf33": [1.08, 9.06, 5.13], "Hf34": [10.05, 9.96, 1.89], "Hf35": [8.76, 1.84, 7.6], "O36": [9.69, 5.17, 2.56], "O37": [3.11, 9.21, 5.15], "O38": [9.78, 5.43, 5.28], "O39": [1.72, 8.12, 3.36], "O40": [7.88, 0.41, 6.14], "O41": [3.01, 9.28, 1.21], "O42": [3.91, 9.16, 9.28], "O43": [-0.02, 0.03, 1.91], "O44": [1.46, 3.71, 9.03], "O45": [4.67, 6.93, 7.61], "O46": [5.22, 1.12, 5.49], "O47": [6.82, 5.11, 8.75], "O48": [8.09, 9.11, 1.48], "O49": [5.84, 8.35, 2.53], "O50": [0.67, 3.43, 5.29], "O51": [7.43, 2.56, 8.99], "O52": [6.85, 9.63, 4.55], "O53": [2.89, 4.73, 4.82], "O54": [10.83, 1.2, 7.48], "O55": [6.56, 8.44, 6.69], "O56": [8.64, 3.49, 0.59], "O57": [6.64, 10.46, 8.54], "O58": [4.18, 3.32, 2.84], "O59": [8.41, 6.46, 7.53], "O60": [6.31, 1.42, 3.07], "O61": [10.65, 7.96, 8.67], "O62": [4.65, 7.15, 4.48], "O63": [10.56, 7.67, 1.81], "O64": [8.84, 0.55, 0.82], "O65": [4.28, 10.51, 7.26], "O66": [7.81, 4.04, 4.18], "O67": [8.43, 6.07, 0.42], "O68": [6.09, 5.48, 1.71], "O69": [6.28, 10.68, 0.41], "O70": [13.85, 1.58, 2.38], "O71": [8.97, 2.56, 2.78], "O72": [8.68, 7.77, 5.19], "O73": [9.27, 3.87, 7.57], "O74": [4.69, 10.48, 3.01], "O75": [0.48, 5.53, 3.71], "O76": [0.31, 5.68, 7.47], "O77": [3.1, 5.57, 10.33], "O78": [8.67, 10.98, 3.39], "O79": [-0.68, 5.29, -0.74], "O80": [1.95, 1.55, 7.47], "O81": [4.43, 3.86, 7.11], "O82": [10.03, 2.55, 9.59], "O83": [2.17, 4.61, 1.87], "O84": [4.95, 3.51, 10.67], "O85": [4.87, 1.65, 8.45], "O86": [10.4, 9.15, 3.78], "O87": [9.76, 2.22, 5.3], "O88": [2.78, 1.97, 4.98], "O89": [3.51, 6.84, 1.9], "O90": [2.57, 6.8, 6.28], "O91": [0.65, 10.94, 4.84], "O92": [10.21, 9.42, -0.15], "O93": [1.0, 6.91, 0.3], "O94": [5.38, 7.29, 10.3], "O95": [8.98, 0.03, 8.69], "O96": [7.32, 2.83, 6.29], "O97": [11.37, 7.46, 5.24], "O98": [12.01, 2.19, 11.05], "O99": [2.2, 7.41, 8.86], "O100": [10.13, 9.39, 6.61], "O101": [0.15, 2.76, 2.81], "O102": [7.8, 8.15, 9.74], "O103": [3.03, 0.9, 10.38], "O104": [7.86, 6.76, 3.06], "O105": [1.33, 9.34, 7.2], "O106": [0.72, -0.22, 9.83], "O107": [6.39, 5.84, 5.77], "Ag108": [1.9, 0.21, 1.03]}}, "gap_in_hse06_ev": 5.61, "gap_in_r2scan_ev": 4.49, "levels": [{"charges": "0/−1", "above_valence_edge_in_hse06_ev": 1.43, "below_conduction_edge_in_hse06_ev": 4.18, "above_valence_edge_in_r2scan_ev": 0.87}, {"charges": "−1/−2", "above_valence_edge_in_hse06_ev": 2.28, "below_conduction_edge_in_hse06_ev": 3.33, "above_valence_edge_in_r2scan_ev": 1.73}, {"charges": "−2/−3", "above_valence_edge_in_hse06_ev": 2.77, "below_conduction_edge_in_hse06_ev": 2.84, "above_valence_edge_in_r2scan_ev": 2.15}], "vertical_levels": [{"from_charge": "0", "to_charge": "−1", "above_valence_edge_in_hse06_ev": 2.67, "below_conduction_edge_in_hse06_ev": 2.94}, {"from_charge": "−1", "to_charge": "0", "above_valence_edge_in_hse06_ev": 0.31, "below_conduction_edge_in_hse06_ev": 5.3}, {"from_charge": "−1", "to_charge": "−2", "above_valence_edge_in_hse06_ev": 3.49, "below_conduction_edge_in_hse06_ev": 2.13}, {"from_charge": "−2", "to_charge": "−1", "above_valence_edge_in_hse06_ev": 1.2, "below_conduction_edge_in_hse06_ev": 4.41}, {"from_charge": "−2", "to_charge": "−3", "above_valence_edge_in_hse06_ev": 4.31, "below_conduction_edge_in_hse06_ev": 1.31}, {"from_charge": "−3", "to_charge": "−2", "above_valence_edge_in_hse06_ev": 1.24, "below_conduction_edge_in_hse06_ev": 4.37}], "u_by_charge_in_hse06_ev": {"−1": 0.85, "−2": 0.48}, "states_in_hse06": [{"charge": "0", "unpaired_electrons": 1, "carriers": "on or beside the defect", "lowest_of_the_charges_tried_at_fermi_levels": "below 1.43 eV", "formation_energy_in_r2scan_ev": 12.74, "bonds_of_the_added_Ag": "O at 1.93, O at 2.02, O at 2.09, O at 2.10, O at 2.28, O at 2.40 Å", "atoms_with_most_spin": [{"atom": "O103", "spin": 0.65, "from_the_added_atom_angstrom": 2.3, "bonds": "Hf at 2.08, Ag at 2.28, Hf at 2.30 Å"}, {"atom": "Ag108", "spin": 0.17}], "other_minima": [{"uncorrected_energy_over_this_in_hse06_ev": 0.39, "unpaired_electrons": 3, "carriers": "some trapped elsewhere in the film"}, {"uncorrected_energy_over_this_in_hse06_ev": 0.41, "unpaired_electrons": 1}, {"uncorrected_energy_over_this_in_hse06_ev": 0.51, "unpaired_electrons": 3}], "unpaired_electrons_tried_in_either_method": [1, 3], "starts": {"HSE06": 6, "r²SCAN": 11}, "largest_force_ev_per_angstrom": 0.034, "relaxed_positions_of_atoms_that_moved_over_0.15_angstrom": {"Hf6": [0.9, 1.86, 9.31], "O43": [-0.22, 0.14, 2.07], "O82": [10.19, 2.63, 9.79], "O98": [12.13, 2.06, 11.15], "O103": [2.96, 1.15, 10.03]}}, {"charge": "−1", "unpaired_electrons": 0, "carriers": "on or beside the defect", "lowest_of_the_charges_tried_at_fermi_levels": "above 1.43 eV and below 2.28 eV", "formation_energy_in_r2scan_ev": 13.61, "correction_included_in_hse06_ev": 0.2, "bonds_of_the_added_Ag": "O at 1.92, O at 2.05, O at 2.09, O at 2.13, O at 2.45, O at 2.53 Å", "other_minima": [{"uncorrected_energy_over_this_in_hse06_ev": 0.25, "unpaired_electrons": 2}], "unpaired_electrons_tried_in_either_method": [0, 2], "starts": {"HSE06": 2, "r²SCAN": 15}, "largest_force_ev_per_angstrom": 0.017, "relaxed_positions_of_atoms_that_moved_over_0.15_angstrom": {"Hf6": [1.07, 1.8, 9.34], "Hf18": [8.91, 4.23, 9.63], "O43": [-0.26, 0.15, 2.14], "O47": [6.87, 5.07, 8.56], "O54": [10.88, 1.22, 7.62], "O58": [4.15, 3.28, 2.69], "O70": [13.83, 1.47, 2.48], "O80": [1.97, 1.67, 7.36], "O82": [10.21, 2.64, 9.84], "O84": [4.95, 3.56, 10.53], "O85": [5.18, 1.56, 8.22], "O88": [2.94, 2.09, 4.91], "O98": [12.16, 2.0, 11.18], "O103": [3.0, 1.17, 9.81]}}, {"charge": "−2", "unpaired_electrons": 1, "carriers": "on or beside the defect", "lowest_of_the_charges_tried_at_fermi_levels": "above 2.28 eV and below 2.77 eV", "formation_energy_in_r2scan_ev": 15.34, "correction_included_in_hse06_ev": 0.61, "bonds_of_the_added_Ag": "O at 2.10, O at 2.17, O at 2.18, O at 2.29, O at 2.44, O at 2.54 Å", "atoms_with_most_spin": [{"atom": "Ag108", "spin": 0.48}, {"atom": "O98", "spin": 0.27, "from_the_added_atom_angstrom": 2.1, "bonds": "Hf at 1.98, Ag at 2.10, Hf at 2.10 Å"}], "other_minima": [{"uncorrected_energy_over_this_in_hse06_ev": 0.31, "unpaired_electrons": 1}], "unpaired_electrons_tried_in_either_method": [1], "starts": {"HSE06": 2, "r²SCAN": 12}, "largest_force_ev_per_angstrom": 0.042, "relaxed_positions_of_atoms_that_moved_over_0.15_angstrom": {"Hf6": [1.03, 1.76, 9.36], "Hf18": [8.87, 4.25, 9.6], "O41": [3.2, 9.15, 1.22], "O43": [-0.26, 0.15, 2.13], "O47": [6.86, 5.09, 8.6], "O57": [6.59, 10.3, 8.57], "O85": [5.16, 1.57, 8.27], "O88": [2.95, 2.13, 4.97], "O98": [12.04, 2.07, 11.13], "O103": [2.99, 1.15, 9.84]}}, {"charge": "−3", "unpaired_electrons": 0, "carriers": "on or beside the defect", "lowest_of_the_charges_tried_at_fermi_levels": "above 2.77 eV", "formation_energy_in_r2scan_ev": 17.5, "correction_included_in_hse06_ev": 1.13, "bonds_of_the_added_Ag": "O at 2.16, O at 2.22, O at 2.31 Å", "unpaired_electrons_tried_in_either_method": [0, 2], "starts": {"HSE06": 2, "r²SCAN": 12}, "largest_force_ev_per_angstrom": 0.022, "relaxed_positions_of_atoms_that_moved_over_0.15_angstrom": {"Hf2": [10.34, 7.33, -0.09], "Hf3": [4.29, 4.65, 1.44], "Hf6": [1.4, 1.8, 9.52], "Hf7": [3.33, 7.51, 10.58], "Hf12": [1.33, 5.4, 9.36], "Hf14": [5.6, 3.44, 9.04], "Hf17": [-0.37, 9.92, 8.58], "Hf18": [8.84, 4.39, 9.38], "Hf23": [1.15, 5.38, 5.81], "Hf27": [10.21, 2.22, 0.85], "Hf28": [3.54, 2.46, 6.73], "Hf29": [4.4, -0.04, 9.47], "Hf34": [9.96, 10.17, 1.88], "O41": [3.23, 8.96, 1.3], "O42": [3.61, 9.18, 9.4], "O43": [-0.28, 0.35, 1.88], "O44": [1.92, 3.67, 8.61], "O46": [4.96, 1.28, 5.68], "O47": [6.82, 5.13, 8.9], "O51": [7.3, 2.53, 8.9], "O53": [2.94, 4.36, 5.45], "O54": [10.67, 1.0, 7.26], "O55": [6.68, 8.57, 6.76], "O56": [8.64, 3.69, 0.5], "O57": [6.54, 10.76, 8.55], "O58": [4.27, 3.48, 3.18], "O63": [10.81, 7.51, 1.88], "O64": [8.67, 0.64, 0.76], "O65": [4.32, 10.23, 7.37], "O67": [8.59, 6.31, 0.45], "O69": [6.12, 10.67, 0.39], "O70": [13.97, 1.85, 2.31], "O71": [8.91, 2.69, 2.68], "O75": [0.66, 5.42, 3.82], "O77": [3.19, 5.39, 10.41], "O81": [4.68, 4.14, 7.3], "O82": [9.75, 2.5, 9.44], "O84": [5.05, 3.39, 10.91], "O85": [4.57, 1.79, 8.36], "O87": [9.75, 2.18, 5.14], "O88": [2.59, 1.84, 4.98], "O89": [3.59, 6.67, 2.0], "O92": [10.11, 9.39, -0.02], "O93": [1.17, 6.82, 0.3], "O98": [11.8, 2.86, 10.8], "O99": [2.28, 7.14, 8.82], "O102": [7.56, 8.29, 9.69], "O103": [3.02, 1.07, 10.29], "O106": [0.58, -0.03, 9.72], "O107": [6.45, 5.95, 5.89], "Ag108": [1.82, -0.21, 1.39]}}]}